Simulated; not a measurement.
{"formula": "Rb4Au2IBr", "space_group": "P2/m", "property": "relaxed structure and formation energy", "method": {"name": "r²SCAN+rVV10", "program": "our DFT code"}, "notes": ["A learned potential took the relaxation's first steps, and DFT finished it. No distortion of lower symmetry was looked for, except any that an order of spins or orbitals brings, so the crystal may be unstable against one.", "The values with spin–orbit coupling rest on a further run, with no atom moved. All the others leave it out. In our tests on six compounds, our DFT code and VASP differed by 0.01 eV per atom on average in the coupling's effect on the formation energy.", "The hull is built from a list of measured and predicted phases of these elements, in the same method. Most of those were relaxed by a learned potential and then loosely by DFT, which in a few left the potential's cell as it was.", "In our tests the cohesive energies of 22 transition metals missed by 0.4 eV per atom on average, and a compound carries its elements' errors in proportion.", "A label such as Rb1 counts that element's sites, in the structure's order.", "The formation energy is relative to bcc Rb, fcc Au, solid I₂ and solid Br₂.", "Our list of phases has no other structure of this formula, so none was compared.", "In our tests on compounds of Rh, Ir, Pd, Pt or Au with oxygen or a halogen, the gap in r²SCAN+rVV10 was typically 30 to 50% narrower than HSE06's, which may itself be too wide."], "structure": {"cell": {"a": 8.528, "b": 4.919, "c": 8.57, "beta": 109.34}, "sites": [["Rb", "2m", 0.2622, 0, 0.7594], ["Rb", "2n", 0.2577, 0.5, 0.2471], ["Au", "1a", 0, 0, 0], ["Au", "1e", 0.5, 0.5, 0], ["I", "1f", 0, 0.5, 0.5], ["Br", "1g", 0.5, 0, 0.5]], "relaxed_in": "r²SCAN+rVV10", "before_relaxation": {"source": "a calculated one from the Alexandria database", "space_group": "P2/m", "cell": {"a": 8.808, "b": 5.064, "c": 8.82, "beta": 109.28}, "sites": [["Rb", "2m", 0.2602, 0, 0.7556], ["Rb", "2n", 0.2588, 0.5, 0.2512], ["Au", "1a", 0, 0, 0], ["Au", "1e", 0.5, 0.5, 0], ["I", "1f", 0, 0.5, 0.5], ["Br", "1g", 0.5, 0, 0.5]]}}, "values": {"formation_energy_eV_per_atom": -0.987, "energy_above_hull_meV_per_atom": 67, "cohesive_energy_eV_per_atom": 2.72, "band_gap_eV": 3.15, "gap_is_direct": true, "least_direct_gap_eV": 3.15, "density_g_per_cm3": 4.61, "volume_Å3_per_atom": 42.4, "magnetic_order": "none", "formation_energy_with_spin_orbit_eV_per_atom": -0.949, "band_gap_with_spin_orbit_eV": 3.07, "least_direct_gap_with_spin_orbit_eV": 3.07, "dimensions_of_bonding": 3, "is_polar": false, "nearest_neighbours_Å": {"Rb–Au": 3.41, "Rb–Br": 3.47, "Rb–I": 3.56}, "neighbours": {"Rb1": "3 Au (2 at 3.41 and 1 at 3.51 Å), 1 Br at 3.47 Å and 2 I at 3.56 Å", "Rb2": "3 Au (1 at 3.41 and 2 at 3.50 Å), 2 Br at 3.47 Å and 1 I at 3.56 Å", "Au1": "6 Rb (4 at 3.50 and 2 at 3.51 Å) [octahedron]", "Au2": "6 Rb at 3.41 Å [octahedron]", "I": "6 Rb at 3.56 Å [IRb₆ octahedron]", "Br": "6 Rb at 3.47 Å [BrRb₆ octahedron]"}, "lowest_mixture_of_other_formulas": [{"formula": "RbAu", "space_group": "Cmcm", "share_of_atoms": 0.5, "formation_energy_eV_per_atom": -0.26, "structure_is_from": "Alexandria"}, {"formula": "RbBr", "space_group": "Pm-3m", "share_of_atoms": 0.25, "formation_energy_eV_per_atom": -1.985, "structure_is_from": "the Materials Project"}, {"formula": "RbI", "space_group": "Fm-3m", "share_of_atoms": 0.25, "formation_energy_eV_per_atom": -1.71, "structure_is_from": "the Materials Project"}], "energy_above_that_mixture_meV_per_atom": 67}, "notes_on_the_results": {"notes": ["The RbAu in the mixture lies 20 meV per atom below a measured form, which is in space group Pm-3m (COD 1517938).", "The RbBr in the mixture lies 3 meV per atom below its usual form, which is in space group Fm-3m (COD 9009737).", "No moments survive from a start with parallel spins.", "The band gap is direct, at the zone-boundary point k = (0.5, 0.5, 0). Here k is in the reciprocal axes of the conventional cell."], "on_the_method": {"known_error": "On compounds with a large volume per atom in our tests, it missed measured formation enthalpies by 0.06 eV per atom and volumes by 1.7% on average. Its competing phases and elements may have used any of our builds. Put on one zero, their energies agreed within 0.13 meV per atom in nine of ten, but about one magnetic run in fifty ended in another state."}}, "run_times": {"relaxation_and_ground_state": ["The learned potential PET-MAD, first guess at the structure, which DFT may not use (8 atoms): 14 s on 4 vCPUs (AMD EPYC).", "Our DFT code, r²SCAN+rVV10 single point, 2 runs (8 atoms): 12 s (16 k-points) and 21 s (32 k-points, spin-polarised) on 4 vCPUs (Intel Xeon).", "Our DFT code, r²SCAN+rVV10 relaxation, 2 runs (8 atoms): 9 s (120 k-points, 2 steps) and 14 s (32 k-points, 5 steps) on 16 vCPUs.", "Our DFT code, r²SCAN+rVV10 single point with band energies (8 atoms, 32 k-points, bands at 69 k-points): 6 s on 16 vCPUs (AMD EPYC).", "Our DFT code, r²SCAN+rVV10 single point with band energies (8 atoms, 32 k-points, bands at 22 k-points): 25 s on 4 vCPUs (Intel Xeon).", "Our DFT code, r²SCAN+rVV10+SOC single point with band energies (8 atoms, 16 k-points, bands at 11 k-points): 15 s on 16 vCPUs (AMD EPYC).", "Together these used 17 vCPU-minutes."]}}